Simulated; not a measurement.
{"formula": "PrSi", "space_group": "Pnma", "property": "orbital make-up of the electronic states", "method": {"name": "r²SCAN, with Löwdin's projections of the states", "program": "our DFT code", "known_error": "In our tests on 61 crystals, our DFT code and VASP agreed within 0.05 eV on a centre and 1 point on a share nine times in ten, but another choice of orbitals often changes a share by 10 to 60% of itself, and typically moves a centre by 0.1 eV, or by 0.3 for an early metal's d and 0.7 for a metal's p."}, "notes": ["Our DFT code projects the states on free atoms' orbitals, made orthogonal by Löwdin's method, and our own script averages over energy, so counts and shares are approximate.", "A shell's centre is the mean energy of the middle 80% of its filled states, over all its element's atoms, and its marks are the means around their 10% and 90% points. Its count includes its share of the bonds, so a formally empty shell has one too.", "Energies are from the Fermi level, and states are counted down to −17 eV. A shell may have gaps between its marks, so its centre is a mean and needn't be a level. Weight in a distant band can pull a mark far out, and the centre too.", "Densities of states are of both spins, and are converged to about 5%, except beside narrow peaks and in dips. Those at the Fermi level are averaged over about 0.1 eV, so beside a steep edge they take in its tail.", "The rest of the states lies in shells that aren't named, such as most elements' outer s, or in no orbital, as between the atoms. Most metals' empty p shells aren't projected on, so their neighbours' counts and shares take in part of that weight.", "The d shell of Pr is wide enough to take in part of the neighbours' states, so its weight in the filled states and at the Fermi level can be too high.", "The remaining notes are on the crystal's structure and ground state.", "Pr is calculated as trivalent, with its 4f electrons held in the core, so their moment and levels are left out. Its PAW file is pslibrary's, regenerated with an added f projector that was set by agreement with VASP."], "structure": {"cell": {"a": 8.358, "b": 3.967, "c": 5.985}, "sites": [["Pr", "4c", 0.1794, 0.25, 0.1133], ["Si", "4c", 0.0345, 0.25, 0.6192]], "relaxed_in": "r²SCAN", "starting_structure": "a calculated one from the Materials Project"}, "values": {"filled_shells": {"Pr 5d": {"electrons_per_atom": 2.3, "centre_eV": -1.79, "lower_mark_eV": -6.0, "upper_mark_eV": -0.2}, "Si 3p": {"electrons_per_atom": 2.8, "centre_eV": -2.64, "lower_mark_eV": -5.9, "upper_mark_eV": -1.1}}, "states_at_the_fermi_level_per_eV_per_atom": 0.65, "mean_states_per_eV_per_atom_in_ranges_from_the_fermi_level": {"−1.5 to 0 eV": 0.58, "−0.3 to 0 eV": 0.76, "0 to 0.3 eV": 0.59, "0 to 1.5 eV": 0.5}, "shares_at_the_fermi_level_percent": {"Pr 5d": 76, "Si 3p": 15, "the rest": 9}, "states_at_the_fermi_level_per_eV_per_atom_of_its_element": {"Pr 5d": 0.99, "Si 3p": 0.2}}, "ground_state": {"method": "r²SCAN", "program": "our DFT code", "energy_above_hull_meV_per_atom": 0, "magnetic_order_without_4f_moments": "none"}, "notes_on_the_results": {"notes": ["Within 1.5 eV of the Fermi level the density of states, per eV and atom and averaged over about 0.1 eV, is highest (0.90) at −0.35 eV. It stays above half of that from −0.58 to +0.42 eV. Within 1.5 eV of the Fermi level it is lowest (0.25) at −0.80 eV."]}, "run_times": {"this_property": ["Our DFT code, r²SCAN single point with density of states (8 atoms, 270 k-points, 1,496-point k-mesh for the density of states): 17 s on 16 vCPUs (AMD EPYC)."]}}